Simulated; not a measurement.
{"title": "Electromigration barriers: the Ni adatom on NiAl(111)", "crystal": {"formula": "NiAl", "structure": "CsCl type", "space group": "Pm-3m (221)", "r²SCAN conventional cell's edges in Å, and its angles": [2.864, 2.864, 2.864, 90.0, 90.0, 90.0]}, "face": "An ideal cut, bare and relaxed, with no search for a reconstruction or segregation. It has Al outermost. Of this plane's 2 ideal cuts it's the lowest in r²SCAN, at the exact composition. Those cuts are all between whole layers. A face with only part of its top layer wasn't among them, and can be lower.", "method": "Plane-wave PAW DFT, in a periodic slab of 99 atoms, 8.2 Å thick, with its lowest layers held, about 15 Å of vacuum and a dipole correction, at the perfect crystal's lattice at 0 K, with no spin–orbit coupling or zero-point energy. The learned potential PET-MAD proposed the starting structures, and gives none of the values. Structures and vibrations are r²SCAN's, without spin, with 0.25 eV of Gaussian smearing and k-points about 0.26 Å⁻¹ apart. Energies are single points on an interpolated mesh that is twice as fine, extrapolated from 0.15 eV of smearing to none, each with a search for lower electronic and magnetic states at 0.30 Å⁻¹. PBEsol and RPBE take those structures, scaled to their own volumes of the crystal. The smooth cutoff's middle is 480 eV in r²SCAN and 360 eV in the others.", "lab_check": "This method missed its lab check. The main method differed from 11 measured barriers of a metal's own adatom, on faces of Al, Cu, Ir, Rh and W, by 22% on average (9 too high), and gave no value for 1 more. Our limit for passing is 20%. Vacancies, formation energies and compounds' faces are unchecked.", "our_tests": "In r²SCAN, on pure metals, larger slabs moved 47 defects' easiest barriers on average by 5% of their mean size (0.29 eV at most, and 8 by over 10%), their formation energies by 10% (0.22 eV, and 22), and 39 activation energies by 4% (0.28 eV, and 7). Denser k-points moved barriers and activation energies by under 1% on average, and δD's prefactor by up to twofold. Compounds' faces weren't tested so. A search can miss a lower form or route. ", "about": "As this defect travels it carries 1 Ni atom with it. A migration barrier is the highest saddle of the lowest route found on which the defect advances without end, over the lowest form that has the same atoms, which needn't lie on that route. How much it carries depends on its number too, so the activation energy adds its formation energy, with atoms taken from or given to the bulk. That is an effective energy at 300 °C, with the chemical potentials that the bulk's single defects set at the exact composition. δD is its number per area in equilibrium, with its vibrations' entropy, times its diffusion coefficient and an atom's volume, on a terrace with no steps or thermal expansion. Neither δD nor the activation energy is given where it forms for under 0.15 eV in this slab, since a face with so cheap a defect wouldn't stay as it was cut. Rates are from classical harmonic transition-state theory, with the forms in equilibrium with each other, and are poor for barriers under about 0.15 eV. All methods use r²SCAN's vibrations of all the free atoms, in which any mode under 0.9 THz counts as that, but for a saddle's unstable one. Diffusion is that of a walk on the listed hops. A hop with no prefactor of its own takes that of r²SCAN's limiting one, and a form with no vibrations of its own takes the entropy of r²SCAN's lowest. The walk's count of parallel paths can be threefold off. The temperatures stand for a working chip, an accelerated test and the hottest step in making its wiring, at zero pressure. The current's force isn't calculated here. Lengths are in Å, volumes in Å³, charges in e and moments in μB. Bader charges are rough, and are left out where the program found their basins unstable.", "search": {"about": "The potential tried the extra atom's hops, alone and in exchange with a neighbour. The defect could have at most two further misplaced atoms or empty sites, within about 5 Å, and no deeper than 1.6 Å. It sought no saddle over 7 eV. r²SCAN screened the likely hops by single points, and refined the lowest routes by climbing-image elastic bands.", "on the potential": {"forms": 3, "elastic bands": 18}, "in r²SCAN": {"single points": 5, "relaxations": 2, "elastic bands": 1}}, "effective formation energy of its lowest form, eV": {"PBEsol": -0.06}, "supercell": [[12.1499, 0.0, 0.0], [6.075, 10.5221, 0.0], [0.0, 0.0, 23.0]], "top layers of the clean face, in r²SCAN": {"Al": {"mean Bader charge": 1.56}, "Ni": {"mean Bader charge": -2.4}}, "forms, with energies over each method's lowest": [{"form": 1, "energy, eV": {"r²SCAN": 0.0, "PBEsol": 0.0, "RPBE": 0.0}, "in r²SCAN": {"parts": [{"part": "Ni adatom", "height over the top": 0.56, "straight beneath": "Al, 2.3 down", "neighbours": {"Al": "1 at 2.26, 3 at 2.40", "Ni": "3 at 2.69"}, "Bader charge": -1.45}], "structure": {"elements, in order": "Al27Ni18Al27Ni28", "positions": [[0.0, 0.0, 6.5], [4.05, 2.3383, 8.1534], [2.025, 1.1691, 9.8068], [2.025, 3.5074, 6.5], [6.075, 5.8456, 8.1534], [4.05, 4.6765, 9.8068], [4.05, 7.0148, 6.5], [8.0999, 9.353, 8.1534], [6.075, 8.1839, 9.8068], [4.05, 0.0, 6.5], [8.0999, 2.3383, 8.1534], [6.075, 1.1691, 9.8068], [6.075, 3.5074, 6.5], [10.1249, 5.8456, 8.1534], [8.0999, 4.6765, 9.8068], [8.0999, 7.0148, 6.5], [12.1499, 9.353, 8.1534], [10.1249, 8.1839, 9.8068], [8.0999, 0.0, 6.5], [12.1499, 2.3383, 8.1534], [10.1249, 1.1691, 9.8068], [10.1249, 3.5074, 6.5], [14.1749, 5.8456, 8.1534], [12.1499, 4.6765, 9.8068], [12.1499, 7.0148, 6.5], [16.1999, 9.353, 8.1534], [14.1749, 8.1839, 9.8068], [2.025, 1.1691, 7.3267], [0.0, 0.0, 8.9801], [4.05, 4.6765, 7.3267], [2.025, 3.5074, 8.9801], [6.075, 8.1839, 7.3267], [4.05, 7.0148, 8.9801], [6.075, 1.1691, 7.3267], [4.05, 0.0, 8.9801], [8.0999, 4.6765, 7.3267], [6.075, 3.5074, 8.9801], [10.1249, 8.1839, 7.3267], [8.0999, 7.0148, 8.9801], [10.1249, 1.1691, 7.3267], [8.0999, 0.0, 8.9801], [12.1499, 4.6765, 7.3267], [10.1249, 3.5074, 8.9801], [14.1749, 8.1839, 7.3267], [12.1499, 7.0148, 8.9801], [-0.0087, -0.005, 11.4609], [4.05, 2.3383, 13.014], [2.0151, 1.1635, 14.7869], [2.026, 3.5068, 11.4694], [6.0732, 5.8413, 13.2055], [4.05, 4.6878, 14.7869], [4.05, 7.0248, 11.4609], [8.1028, 9.3567, 13.2054], [6.0628, 8.191, 14.7276], [4.05, 0.0013, 11.4695], [8.0953, 2.3389, 13.2054], [6.0848, 1.1635, 14.787], [6.0739, 3.5068, 11.4695], [10.1249, 5.8456, 13.1778], [8.117, 4.6864, 14.7232], [8.1043, 7.0122, 11.4664], [12.147, 9.3567, 13.2054], [10.1249, 8.1642, 14.7231], [8.1087, -0.005, 11.4609], [12.1545, 2.3389, 13.2053], [10.1249, 1.155, 14.7277], [10.1249, 3.5124, 11.4664], [14.1766, 5.8413, 13.2055], [12.1328, 4.6864, 14.7232], [12.1455, 7.0122, 11.4664], [16.1999, 9.353, 13.1934], [14.187, 8.191, 14.7276], [4.05, 2.3383, 10.6037], [1.9965, 1.1527, 12.3055], [0.0035, 0.002, 13.8756], [6.074, 5.8464, 10.6598], [4.0499, 4.7094, 12.3056], [2.0404, 3.4986, 13.9085], [8.0988, 9.3535, 10.6598], [6.0783, 8.182, 12.3004], [4.05, 7.0108, 13.8756], [8.1001, 2.337, 10.6598], [6.1034, 1.1527, 12.3055], [4.05, 0.0179, 13.9085], [10.1249, 5.8457, 10.6354], [8.0868, 4.6689, 12.3054], [6.0595, 3.4985, 13.9085], [12.1511, 9.3535, 10.6598], [10.1249, 8.1989, 12.3053], [8.0966, 7.0167, 13.8818], [12.1498, 2.337, 10.6598], [10.1249, 1.1729, 12.3005], [8.0964, 0.002, 13.8756], [14.1758, 5.8464, 10.6598], [12.163, 4.6689, 12.3054], [10.1249, 3.5035, 13.8818], [16.1999, 9.353, 10.6442], [14.1716, 8.182, 12.3004], [12.1532, 7.0167, 13.8818], [4.0499, 2.3381, 15.2707]]}}}, {"form": 2, "energy, eV": {"r²SCAN": 1.4, "PBEsol": 1.38, "RPBE": 1.19}, "in r²SCAN": {"parts": [{"part": "Ni adatom", "height over the top": 1.21, "straight beneath": "Ni, 2.2 down", "neighbours": {"Ni": "1 at 2.21", "Al": "3 at 2.55"}}]}}], "hops, with energies likewise": [{"hop": 1, "from form": 1, "to form": 2, "moves": ["Ni goes 2.43 Å"], "saddle, eV": {"r²SCAN": 1.54, "PBEsol": 1.5, "RPBE": 1.31}, "r²SCAN Vineyard prefactor from form 1, THz": 10.0}], "directions": {"in any direction": {"the hops in one period of r²SCAN's route, each in some orientation and sense": [1, 1], "limiting hop": {"r²SCAN": 1, "PBEsol": 1, "RPBE": 1}, "migration barrier, eV": {"r²SCAN": 1.54, "PBEsol": 1.5, "RPBE": 1.31, "spread": "0.22 eV, or 15% of their mean size"}, "rates": {"r²SCAN unstable mode, i THz": 2.3, "r²SCAN Vineyard prefactor from form 1, in the fixed cell, THz": 10.0, "log10 of the passages over one such saddle each way, per second, over the number of defects in the lowest form": {"100 °C": {"r²SCAN": -7.8, "PBEsol": -7.3, "RPBE": -4.7, "spread": 3.1}, "300 °C": {"r²SCAN": -0.5, "PBEsol": -0.2, "RPBE": 1.5, "spread": 2.0}, "400 °C": {"r²SCAN": 1.5, "PBEsol": 1.8, "RPBE": 3.2, "spread": 1.7}}}, "log10 of the defect's own diffusion coefficient at 300 °C, in cm²/s": {"r²SCAN": -15.6, "PBEsol": -15.3, "RPBE": -13.6}, "limiting saddle, in r²SCAN": {"moving atoms": [{"element": "Ni", "off the straight line": 0.15, "neighbours": {"Ni": "1 at 2.23", "Al": "2 at 2.39"}, "Bader charge": -0.86}], "structure": {"elements, in order": "Al27Ni18Al27Ni28", "positions": [[0.0, 0.0, 6.5], [4.05, 2.3383, 8.1534], [2.025, 1.1691, 9.8068], [2.025, 3.5074, 6.5], [6.075, 5.8456, 8.1534], [4.05, 4.6765, 9.8068], [4.05, 7.0148, 6.5], [8.0999, 9.353, 8.1534], [6.075, 8.1839, 9.8068], [4.05, 0.0, 6.5], [8.0999, 2.3383, 8.1534], [6.075, 1.1691, 9.8068], [6.075, 3.5074, 6.5], [10.1249, 5.8456, 8.1534], [8.0999, 4.6765, 9.8068], [8.0999, 7.0148, 6.5], [12.1499, 9.353, 8.1534], [10.1249, 8.1839, 9.8068], [8.0999, 0.0, 6.5], [12.1499, 2.3383, 8.1534], [10.1249, 1.1691, 9.8068], [10.1249, 3.5074, 6.5], [14.1749, 5.8456, 8.1534], [12.1499, 4.6765, 9.8068], [12.1499, 7.0148, 6.5], [16.1999, 9.353, 8.1534], [14.1749, 8.1839, 9.8068], [2.025, 1.1691, 7.3267], [0.0, 0.0, 8.9801], [4.05, 4.6765, 7.3267], [2.025, 3.5074, 8.9801], [6.075, 8.1839, 7.3267], [4.05, 7.0148, 8.9801], [6.075, 1.1691, 7.3267], [4.05, 0.0, 8.9801], [8.0999, 4.6765, 7.3267], [6.075, 3.5074, 8.9801], [10.1249, 8.1839, 7.3267], [8.0999, 7.0148, 8.9801], [10.1249, 1.1691, 7.3267], [8.0999, 0.0, 8.9801], [12.1499, 4.6765, 7.3267], [10.1249, 3.5074, 8.9801], [14.1749, 8.1839, 7.3267], [12.1499, 7.0148, 8.9801], [0.0051, 0.0029, 11.4613], [4.0727, 2.3513, 13.2478], [2.0128, 1.162, 14.7267], [2.0296, 3.5097, 11.465], [6.0728, 5.8636, 13.169], [3.9988, 4.7109, 14.7906], [4.0454, 7.0097, 11.4601], [8.0962, 9.3504, 13.1987], [6.0721, 8.1788, 14.7235], [4.0543, 0.0028, 11.465], [8.1145, 2.3274, 13.1689], [6.0792, 1.1076, 14.7906], [6.0738, 3.5067, 11.4366], [10.1211, 5.8434, 13.1974], [8.101, 4.6771, 14.7551], [8.0956, 7.0126, 11.4639], [12.1427, 9.3481, 13.1887], [10.1204, 8.1838, 14.7211], [8.0933, -0.0014, 11.4601], [12.1458, 2.3363, 13.1988], [10.1191, 1.1691, 14.7235], [10.1209, 3.5047, 11.4639], [14.1671, 5.8418, 13.1887], [12.1476, 4.6726, 14.7211], [12.1438, 7.0112, 11.4625], [16.1935, 9.3493, 13.2], [14.1698, 8.1809, 14.7203], [4.0488, 2.3376, 10.6735], [2.0317, 1.173, 12.3014], [-0.007, -0.0041, 13.8736], [6.0697, 5.851, 10.6437], [4.0469, 4.6741, 12.3338], [2.0179, 3.498, 13.8684], [8.1039, 9.3521, 10.6569], [6.07, 8.1926, 12.2937], [4.0465, 7.0116, 13.8708], [8.1019, 2.331, 10.6437], [6.0714, 1.1676, 12.3338], [4.0384, -0.0015, 13.8684], [10.1155, 5.8402, 10.6557], [8.0989, 4.6759, 12.3071], [6.1588, 3.5558, 13.813], [12.1473, 9.3473, 10.6476], [10.1175, 8.1784, 12.292], [8.0966, 7.0094, 13.8817], [12.1511, 2.3421, 10.6569], [10.13, 1.1605, 12.2938], [8.0955, -0.0015, 13.8708], [14.1687, 5.8462, 10.6476], [12.1415, 4.6727, 12.292], [10.1187, 3.5071, 13.8817], [16.1991, 9.3525, 10.6568], [14.1708, 8.1815, 12.2939], [12.1459, 7.0124, 13.8752], [5.418, 3.128, 15.8738]]}}}}, "for reference, copper's adatom on (111), calculated alike": {"migration barrier, eV": {"r²SCAN": 0.05, "PBEsol": 0.05, "RPBE": 0.05}, "activation energy, with its formation, eV": {"r²SCAN": 0.94, "PBEsol": 0.99, "RPBE": 0.75}}, "doubts": ["Some of these results are doubtful; see the notes after them."], "notes_on_the_results": {"doubts": ["In r²SCAN the Ni adatom on (111) forms for under 0.15 eV, so in equilibrium this face wouldn't stay as it was cut."]}, "run_times": ["r²SCAN relaxation of the crystal, and its stresses in each functional, in the DFT code (2 atoms): 17 s on 16 vCPUs (AMD EPYC).", "r²SCAN relaxation of the clean face in the DFT code (11 atoms): 6 s on 16 vCPUs (AMD EPYC).", "r²SCAN relaxation (99 atoms): 18 s on 16 vCPUs (AMD EPYC).", "r²SCAN single point, with a search for lower electronic states, in the DFT code (99 atoms): 299 s on 16 vCPUs (AMD EPYC).", "PBEsol single point, with a search for lower electronic states, in the DFT code, 4 runs (99 to 100 atoms): 18 to 21 s each on one H200.", "RPBE single point, with a search for lower electronic states, in the DFT code, 4 runs (99 to 100 atoms): 14 to 20 s each on one H200.", "r²SCAN vibrations in the DFT code, 3 runs (99 to 100 atoms): 19 to 185 s each on one H200.", "search for forms and paths on a learned potential (100 atoms): 323 s on 16 vCPUs (AMD EPYC).", "r²SCAN single points on proposed structures in the DFT code (100 atoms): 14 s on one H200.", "r²SCAN relaxation, 2 runs (100 atoms): 10 s each on one H200.", "r²SCAN climbing-image elastic band in the DFT code (100 atoms): 24 s on one H200.", "r²SCAN single point, with a search for lower electronic states, in the DFT code, 3 runs (100 atoms): 25 to 32 s each on one H200."]}